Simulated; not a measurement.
{"formula": "Ca2AlWO6", "space_group": "P2_1/c", "property": "lattice thermal conductivity", "of": {"temperature_K": 300}, "method": {"name": "the phonons' Boltzmann equation with three-phonon, four-phonon and isotope scattering but none by spins, and wave-like tunnelling between branches, on forces from r²SCAN+U", "program": "The DFT code, phono3py 4.13 and FourPhonon 1.3, with our own scripts for the force constants", "known_error": "Our test against measurement left out runs that failed such a check."}, "notes": ["The crystal is taken as perfectly ordered, and any mixing of its elements on one kind of site, as in a solid solution, would usually lower the conductivity, and greatly if their masses differ widely.", "The forces are those of the ferromagnetic state that was calculated, at 0 K. Heat that the spins carry is left out, and so is their scattering of phonons. That scattering would lower the lattice's part, above all where the spins are disordered. In our test at 300 K, MnF₂, MnO and MnTe, and NiO and Fe₂O₃ with a U, came out at 0.7 to 1.4 times their measured conductivities, but Cr₂O₃ at 3.4 times.", "An element's sites are numbered in the order in which the structure lists them.", "Wavevectors q are in the reciprocal axes of the conventional cell.", "The values leave out spin–orbit coupling.", "The remaining notes are on the crystal's structure and ground state.", "The gap in r²SCAN+U may be too narrow, but a U on Mo or W can also open a gap in a crystal that is really a metal.", "The magnetic orders were compared without spin–orbit coupling, which is strong on W, and can change which is lowest.", "r²SCAN+U can choose the wrong magnetic order, or give one to a crystal that really has none.", "A U can give moments to a compound with one d electron that really has none, as it does the metal SrVO₃, and VO₂, whose ions really pair."], "caution": "Some of these results are doubtful; see the notes after them.", "structure": {"cell": {"a": 5.32, "b": 5.406, "c": 9.332, "beta": 125.11}, "sites": [["Ca", "4e", 0.2464, 0.0393, 0.7516], ["Al", "2a", 0, 0, 0], ["W", "2d", 0.5, 0, 0.5], ["O", "4e", 0.1784, 0.2089, 0.4655], ["O", "4e", 0.2433, 0.7024, 0.4607], ["O", "4e", 0.3151, 0.0175, 0.243]], "relaxed_in": "r²SCAN+U (U = 3 eV on W)", "starting_structure": "a calculated one from the Alexandria database"}, "values": {"conductivity_W_per_m_K": null}, "ground_state": {"method": "r²SCAN+U", "program": "dft", "energy_above_hull_meV_per_atom": 26, "magnetic_order": "ferromagnetic"}, "notes_on_the_results": {"notes": ["The conductivity isn't settled, since the fitted force constants miss the cubic forces by 36.7%, where the limit is 25%. That is a failure of the fit, which in a magnet or a metal can come of the electrons changing their state as the atoms move.", "The solution itself came to 5.36 W/(m K), as a mean over directions. That and the figures below may be far off, and count as no values. The force constants were fitted to the forces in 70 randomly displaced supercells, with Born charges found by perturbation theory with PBEsol+U, on the crystal as relaxed in that, with a U of 6.2 eV on W.", "By direction, the solution came to 5.16 W/(m K) along a, 5.04 along b and 5.83 along c.", "The heat capacity is 2.88 MJ/(m³ K). In displacements as large as classical thermal motion's, the cubic forces are 15% of the harmonic ones. The strongest bonds set that figure, which says little of a loosely held atom. Over all the modes, most of which carry little heat, the phonons' widths are on average 2.1% of their frequencies. Four-phonon collisions make 6% of the scattering of those that carry the heat.", "Half of the heat is carried by phonons below 83 cm⁻¹, and nine tenths below 242, in a spectrum that reaches 845. Half is carried by free paths of over 24 nm, in modes that hold 0.74% of the heat capacity. Half is carried by phonons that are faster than 3.4 km/s, and half by those that live longer than 6.4 ps. These medians follow whichever modes still carry the heat, so more scattering can raise them.", "By frequency, in steps of 50 cm⁻¹ from zero, the shares of the heat are 21, 44, 14, 7, 6, 2, 1 and 1%, with 4% above 400. By branch, counted from the lowest at each wavevector, the first 6 carry 19, 23, 26, 2, 4 and 2%, and the other 54 together 22%.", "These are the 8 modes with the largest shares of the heat on this mesh of 315 wavevectors, each with its number of equivalent wavevectors, its frequency, speed and lifetime, and their joint share: branch 3 at q = (1/9, 0, −1/45), ×2, 58 cm⁻¹, 7.1 km/s, 18 ps, 3.8%; branch 3 at q = (1/9, 0, −2/9), ×2, 61 cm⁻¹, 7.0 km/s, 18 ps, 3.7%; branch 3 at q = (0, 1/7, 1/5), ×4, 87 cm⁻¹, 6.5 km/s, 9.1 ps, 3.1%; branch 3 at q = (1/9, 1/7, −1/45), ×4, 84 cm⁻¹, 6.6 km/s, 8.0 ps, 2.7%; branch 3 at q = (0, 0, 1/5), ×2, 63 cm⁻¹, 7.0 km/s, 12 ps, 2.7%; branch 3 at q = (1/9, 1/7, −2/9), ×4, 84 cm⁻¹, 6.4 km/s, 7.8 ps, 2.5%; branch 3 at q = (0, 1/7, 0), ×2, 58 cm⁻¹, 6.2 km/s, 12 ps, 2.4%; branch 2 at q = (0, 0, 1/5), ×2, 38 cm⁻¹, 4.2 km/s, 31 ps, 2.4%. The modes nearest Γ also stand for the longer waves that the mesh misses, so their shares, and those of the lowest frequencies, depend on the mesh.", "It would be 6% higher without four-phonon scattering, the same with one isotope of each element, and the same by relaxation times, which treat every collision as resisting the flow. Tunnelling between modes gives 11% of it, or 0.59 W/(m K), which is left out of the shares of the heat above. Our own correction for the longest sound waves, which phono3py's mesh samples poorly, gives 15% of the conductivity. In grains of 100 nm, whose walls scatter every phonon, it is 4.08 W/(m K), or 76% as much. That includes 0.59 W/(m K) of tunnelling, which was calculated again with the walls' scattering added to the modes' widths. Of the heat in those grains, tunnelling aside, half is carried below 91 cm⁻¹ and nine tenths below 289, and the lowest three branches carry 59%. With tunnelling, the conductivity within such a grain is 3.94 W/(m K) along a, 3.99 along b and 4.29 along c. Tunnelling isn't calculated again for the mean values without four-phonon scattering and with one isotope of each element, but is held at 0.59 W/(m K).", "By the fitted force constants, the lowest optical mode at Γ is 118 cm⁻¹, moving the atoms mostly along b, with 69% of its kinetic energy on W, 20% on Ca and 11% on O; and the lowest mode of the waves that double the cell, at q = (0, 0, 1/2), is 77 cm⁻¹, with 50% of its kinetic energy on W, 24% on O (11% on O1) and 20% on Ca. A mode can be low because its atoms are heavy, so these shares needn't show which atom is held most loosely.", "A separate calculation of its harmonic spectrum, by frozen waves, found no imaginary mode at its own wavevectors.", "The remaining notes are on the crystal's structure and ground state.", "The lowest calculated mixture of competing phases rests on the fitted energy of W, with which that metal's compounds are usually off by 0.1 eV for each of its atoms, and seldom by over 0.3. Alloys and other metal-rich compounds of W are left out in r²SCAN+U, and one of them might lower the mixture."]}, "run_times": {"this_property": ["Drawing of randomly displaced supercells: 2 s on 4 vCPUs (AMD EPYC).", "r²SCAN+U single point, 74 runs (spin-polarised): from 22 s (60 atoms, 12 k-points) to 4.4 min (80 atoms, 12 k-points) on 16 vCPUs, summing to 89 min.", "PBEsol+U single point, 4 runs (20 atoms, spin-polarised): from 8 s (24 k-points, light settings) to 14 s (36 k-points) on 4 vCPUs (AMD EPYC), summing to 43 s.", "PBEsol+U single point (20 atoms, 200 k-points, spin-polarised): 12 s on 16 vCPUs (AMD EPYC).", "PBEsol+U search for the lowest filling of the orbitals, 2 runs (20 atoms, 12 k-points, spin-polarised, light settings): 9 s to 1.8 min each on 4 vCPUs (AMD EPYC).", "PBEsol+U relaxation (20 atoms, 36 k-points, spin-polarised, 8 steps): 15 s on 16 vCPUs (AMD EPYC).", "PBEsol+U single point with band energies, 3 runs (20 atoms, 200 k-points, spin-polarised): from 17 s (bands at 10 k-points) to 26 s (bands at 97 k-points) on 16 vCPUs (AMD EPYC), summing to 61 s.", "PBEsol+U DFPT permittivity and Born charges with their ground state (20 atoms, 72 k-points, further k-points of its own for the field's response, spin-polarised): 85 s on 16 vCPUs (AMD EPYC).", "phono3py and FourPhonon, phonon Boltzmann transport with three-phonon scattering and randomly sampled four-phonon processes, after a fit of force constants to given forces (20 atoms, 315 three-phonon q-points): 4.8 min on 16 vCPUs (Intel Xeon).", "Together these used 26 vCPU-hours."]}}